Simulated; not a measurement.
{"material": "I4/mmm HfH₂(101) on Pm-3m Sc₃InN(100)", "family": "joints between two conductors", "design": {"substrate": "Sc3InN", "film": "HfH2", "fit": 1}, "method": "One abrupt interface between two stoichiometric slabs in vacuum, at 0 K, with the film strained to the substrate. Indices are on the axes of each space group's standard setting. Each crystal was relaxed beforehand in r²SCAN+rVV10 in VASP. The learned potential PET-MAD ranked its faces and endings, and with D3 chose the arrangement, and but for magnetic metals and some other magnets set the film's thinning and inner displacements and each slab's far face, which DFT holds as they are. r²SCAN+rVV10 in our DFT code (PAW, 480 eV, dipole correction) relaxed up to 6 Å on each side of the interface, and the same atoms of each slab alone, for up to three pairs of endings. The values are those of the pair with the highest work of separation less the cost of its two cuts, which is the potential's less what the bare slabs gain in DFT.", "check_against_measurements": {"summary": "The works were compared with published values for 30 pairs. The 6 pairs of solid elements, whose values rest on estimated surface energies, were 0.27 J/m² off (root mean square), but the 24 of a metal on a carbide, nitride or boride, mostly measured as liquid drops and then raised by 28% (the median by which the solid metals' calculated surface energies exceed their liquids' measured surface tensions), were 1.3 J/m² too high on average, and their differences hardly beat predicting none (1.15 against 1.26 J/m²). The work functions of 41 faces, nearly all of elements, were 0.31 eV off, and 0.11 eV too low on average. Works between other compounds, and the distance, are unchecked. About a fifth of the library was added after this comparison: most of its magnets, ordered alloys and semimetals, every crystal of over 24 atoms, and those with Pr, Nd or a noble gas.", "properties": {"work of separation": {"bar": "missed, with an error in a change of 1.18 J/m², against a bar of 0.45 and 1.44 for predicting no change", "least_change_taken_as_resolved": "1.45 J/m²"}, "contact potential": {"bar": "missed, with an error in a change of 0.41 eV, against a bar of 0.30 and 0.82 for predicting no change", "least_change_taken_as_resolved": "0.45 eV"}}}, "warnings": ["Nothing tests how far the two crystals would react in time, or whether this interface could be grown. Other faces, endings or oxygen contents can give very different values."], "substrate": {"formula": "Sc3InN", "space_group": "Pm-3m", "lattice_lengths_A": [4.453, 4.453, 4.453], "face": "(100)", "cells_in_the_ending": 1, "outer_planes_before_relaxing": "Sc₂N, ScIn at 2.2 Å", "on_the_relaxed_bare_face": "each element's outermost atom lies at a depth of 0.0 Å for Sc, 0.1 Å for N and 2.3 Å for In", "bare_work_function_eV": 3.39}, "film": {"formula": "HfH2", "space_group": "I4/mmm", "lattice_lengths_A": [3.45, 3.45, 4.309], "face": "(101)", "cells_in_the_ending": 1, "outer_planes_before_relaxing": "H, Hf at 0.7 Å, H at 1.3 Å, H at 2.7 Å", "on_the_relaxed_bare_face": "each element's outermost atom lies at a depth of 0.0 Å for H and 0.8 Å for Hf", "note": "The lattice lengths are the unstrained crystal's, and the bare levels the strained film's.", "bare_work_function_eV": 3.69}, "fit": "12 cells of HfH₂(101) on 6 of Sc₃InN(100), with [1-1-1] along [012], in 119.0 Å² and 234 atoms; the film is strained by +2.7% and +1.4% in the plane and −1.8% along its normal", "values": {"work_of_separation_J_per_m2": 2.15, "shortest_distance_across_A": 2.01, "contact_potential_eV": 0.3}, "standard_errors": {}, "definitions": {"work_of_separation_J_per_m2": "The energy to part the interface into two relaxed slabs, with the film still strained.", "shortest_distance_across_A": "The shortest distance between an atom of the substrate and one of the film.", "contact_potential_eV": "The film's work function less the substrate's, on the bare faces that join."}, "search": ["the learned potential PET-MAD, with D3's dispersion, relaxed 32 placings of 2 pairs of endings, and has a work of separation of 2.20 J/m² for this one", "Sc₃InN ends, before relaxing and in one cell of its face, in Sc₂N, ScIn at 2.2 Å", "HfH₂ ends, before relaxing and in one cell of its face, in H, Hf at 0.7 Å, H at 1.3 Å, H at 2.7 Å"], "other_endings": ["in the same DFT with Sc₃InN ending in ScIn, Sc₂N at 2.2 Å, which ranks 0.43 J/m² behind: contact potential +0.06 eV and work of separation 1.71 J/m², with a bare work function of 3.64 eV for Sc₃InN and H–Sc nearest across (its joined cell's furthest atom, of In, moved 0.35 Å)"], "bonding": "shortest distance across 2.01 Å (H–Sc, the film's atom first); contacts within 1.17 times their covalent radii and 0.7 Å of both atoms' shortest: H–Sc 9.2 per nm² at 2.01–2.23 Å, Hf–N 4.2 per nm² at 2.32–2.81 Å, Hf–Sc 1.7 per nm² at 3.17–3.31 Å", "structure": {"cell_A": [[4.453, 8.906, 0.0], [-8.906, 8.906, 0.0], [0.0, 0.0, 35.84]], "symbols": "Sc In Sc Sc N Sc In Sc Sc N Sc In Sc Sc N Sc In Sc Sc N Sc In Sc Sc N Sc In Sc Sc N Sc In Sc Sc N Sc In Sc Sc N Sc In Sc Sc N Sc In Sc Sc N Sc In Sc Sc N Sc In Sc Sc N Sc In Sc Sc N Sc In Sc Sc N Sc In Sc Sc N Sc In Sc Sc N Sc In Sc Sc N Sc In Sc Sc N H Hf H H Hf H H Hf H H Hf H H Hf H H Hf H H Hf H H Hf H H Hf H H Hf H H Hf H H Hf H H Hf H H Hf H H Hf H H Hf H H Hf H H Hf H H Hf H H Hf H H Hf H H Hf H H Hf H H Hf H H Hf H H Hf H H Hf H H Hf H H Hf H H Hf H H Hf H H Hf H H Hf H H Hf H H Hf H H Hf H H Hf H H Hf H H Hf H H Hf H H Hf H H Hf H H Hf H H Hf H H Hf H H Hf H H Hf H H Hf H", "substrate_atoms": 90, "positions_from_the_learned_potential_A": [[-2.22, 6.68, 6.65], [-0.0, 13.36, 6.73], [-4.45, 6.68, 8.81], [-2.22, 4.45, 8.82], [-2.23, 6.68, 8.83], [-2.22, 6.68, 11.04], [0.0, 13.36, 11.08], [-4.45, 6.68, 13.26], [-2.23, 4.45, 13.26], [-2.23, 6.68, 13.26], [-2.22, 6.6, 15.5], [-0.07, 13.36, 15.48], [-4.56, 6.86, 17.74], [-2.6, 4.46, 17.89], [-2.35, 6.6, 17.61], [-2.22, 11.13, 6.65], [-4.45, 8.9, 6.73], [-4.45, 11.13, 8.81], [-2.22, 8.9, 8.82], [-2.23, 11.13, 8.83], [-2.22, 11.13, 11.04], [-4.45, 8.9, 11.08], [-4.45, 11.13, 13.26], [-2.23, 8.91, 13.26], [-2.23, 11.13, 13.26], [-2.22, 11.08, 15.5], [-4.45, 8.91, 15.46], [-4.37, 11.04, 17.75], [-2.02, 8.71, 17.73], [-2.19, 10.94, 17.71], [-6.68, 6.68, 6.65], [-4.45, 13.36, 6.73], [-4.45, 15.58, 8.81], [-2.22, 13.36, 8.82], [-2.23, 15.58, 8.83], [-6.68, 6.68, 11.04], [-4.45, 13.36, 11.08], [-4.45, 15.59, 13.26], [-2.23, 13.36, 13.26], [-6.68, 6.68, 13.26], [-6.67, 6.73, 15.51], [-4.37, 13.37, 15.46], [-4.38, 15.7, 17.67], [-2.22, 13.34, 17.84], [-6.7, 6.86, 17.77], [-6.68, 11.13, 6.65], [-4.45, 17.81, 6.73], [0.0, 2.22, 8.81], [-6.68, 8.9, 8.82], [-6.68, 11.13, 8.83], [-6.68, 11.13, 11.04], [-4.45, 17.81, 11.08], [0.0, 2.23, 13.26], [-6.68, 8.91, 13.26], [-6.68, 11.13, 13.26], [-6.69, 11.22, 15.42], [-0.02, 0.05, 15.48], [-0.06, 2.56, 17.92], [-6.8, 9.17, 17.71], [-6.6, 11.25, 17.43], [2.23, 6.68, 6.65], [-0.0, 4.45, 6.73], [0.0, 6.68, 8.81], [-6.68, 13.36, 8.82], [2.23, 6.68, 8.83], [2.23, 6.68, 11.04], [0.0, 4.45, 11.08], [0.0, 6.68, 13.26], [2.23, 4.45, 13.26], [2.23, 6.68, 13.26], [2.21, 6.65, 15.53], [-0.01, 4.45, 15.46], [0.06, 6.14, 18.0], [-6.29, 13.34, 17.8], [2.35, 6.67, 17.74], [-2.22, 2.23, 6.65], [-0.0, 8.9, 6.73], [0.0, 11.13, 8.81], [2.23, 8.9, 8.82], [2.23, 11.13, 8.83], [-2.22, 2.23, 11.04], [0.0, 8.9, 11.08], [-0.0, 11.13, 13.26], [2.23, 8.91, 13.26], [-2.23, 2.23, 13.26], [-2.22, 2.26, 15.5], [0.01, 8.85, 15.48], [-0.06, 11.11, 17.73], [2.16, 8.89, 17.74], [2.1, 11.09, 17.61], [-0.99, 8.74, 29.19], [0.64, 9.74, 28.42], [-2.5, 7.8, 27.8], [0.88, 9.9, 26.44], [-2.27, 7.96, 25.74], [-0.6, 8.98, 25.12], [-2.07, 8.11, 23.74], [-0.44, 9.16, 23.07], [1.24, 10.15, 22.4], [-0.32, 9.47, 21.04], [-0.1, 7.51, 20.58], [-1.79, 8.42, 19.73], [0.49, 11.71, 29.19], [-2.33, 3.8, 28.42], [-1.02, 10.77, 27.8], [-2.09, 3.96, 26.44], [-0.79, 10.93, 25.74], [0.88, 11.95, 25.12], [-0.62, 11.09, 23.72], [1.05, 12.07, 23.11], [-1.73, 4.17, 22.57], [-3.15, 3.32, 21.12], [1.5, 10.36, 20.35], [-0.24, 11.31, 19.73], [-2.48, 5.77, 29.19], [-0.84, 6.77, 28.42], [-3.98, 4.83, 27.8], [-0.6, 6.93, 26.44], [-3.76, 4.99, 25.74], [-2.09, 6.01, 25.12], [-3.59, 5.12, 23.74], [-1.91, 6.14, 23.15], [-0.26, 7.16, 22.54], [-1.67, 6.26, 21.15], [-1.38, 4.28, 20.6], [-3.09, 5.21, 19.81], [-2.85, 11.71, 29.19], [-1.22, 12.71, 28.42], [-4.36, 10.77, 27.8], [-0.97, 12.87, 26.44], [-4.13, 10.93, 25.74], [-2.46, 11.95, 25.12], [-3.92, 11.04, 23.73], [-2.29, 12.08, 23.06], [-0.62, 13.1, 22.43], [-2.2, 12.26, 21.03], [-2.05, 10.44, 20.2], [-3.92, 11.16, 19.74], [-1.36, 14.68, 29.19], [-4.18, 6.77, 28.42], [-2.87, 13.74, 27.8], [-3.94, 6.93, 26.44], [-2.64, 13.9, 25.74], [-5.43, 6.01, 25.12], [-2.47, 14.02, 23.71], [-5.26, 6.14, 23.07], [-3.59, 7.16, 22.43], [-5.07, 6.23, 21.06], [-0.38, 13.25, 20.39], [-2.24, 13.94, 19.75], [-4.33, 8.74, 29.19], [-2.7, 9.74, 28.42], [-5.84, 7.8, 27.8], [-2.46, 9.9, 26.44], [-5.61, 7.96, 25.74], [-3.94, 8.98, 25.12], [-5.4, 8.07, 23.73], [-3.72, 9.11, 23.09], [-2.11, 10.17, 22.33], [-3.58, 9.18, 21.04], [-3.3, 7.21, 20.4], [-5.07, 8.01, 19.66], [-4.7, 14.68, 29.19], [-3.07, 15.68, 28.42], [-6.21, 13.74, 27.8], [-2.83, 15.84, 26.44], [-5.98, 13.9, 25.74], [-4.31, 14.92, 25.12], [-5.79, 14.0, 23.73], [-4.15, 15.02, 23.05], [-6.94, 7.08, 22.34], [-4.11, 15.07, 21.0], [-4.04, 13.12, 20.37], [-5.76, 13.97, 19.72], [-7.67, 8.74, 29.19], [-6.04, 9.74, 28.42], [-4.73, 16.71, 27.8], [-5.8, 9.9, 26.44], [-4.5, 16.86, 25.74], [-7.28, 8.98, 25.12], [-4.34, 16.95, 23.72], [-7.11, 9.01, 23.11], [-5.46, 10.07, 22.48], [-6.99, 8.88, 21.1], [-6.81, 7.01, 20.12], [-4.17, 16.83, 19.53], [-6.19, 11.71, 29.19], [-4.56, 12.71, 28.42], [-7.7, 10.77, 27.8], [-4.31, 12.87, 26.44], [-7.47, 10.93, 25.74], [-5.8, 11.95, 25.12], [-7.27, 10.99, 23.74], [-5.61, 12.03, 23.15], [-4.0, 13.05, 22.43], [-5.59, 11.98, 21.12], [-5.4, 9.95, 20.46], [-7.14, 11.02, 19.94], [2.35, 8.74, 29.19], [-0.47, 0.83, 28.42], [0.84, 7.8, 27.8], [-0.23, 0.99, 26.44], [1.07, 7.96, 25.74], [2.74, 8.98, 25.12], [1.22, 8.09, 23.74], [2.88, 9.06, 23.08], [0.12, 1.15, 22.48], [2.97, 9.04, 21.06], [2.99, 7.07, 20.22], [1.5, 8.42, 19.68], [-0.62, 2.81, 29.19], [1.01, 3.8, 28.42], [2.32, 10.77, 27.8], [1.25, 3.96, 26.44], [-1.9, 2.02, 25.74], [-0.23, 3.04, 25.12], [-1.74, 2.1, 23.74], [-0.06, 3.1, 23.18], [1.6, 4.12, 22.57], [0.08, 3.04, 21.21], [0.25, 0.94, 20.44], [-1.17, 2.3, 19.85], [0.86, 5.77, 29.19], [2.49, 6.77, 28.42], [-0.65, 4.83, 27.8], [2.74, 6.93, 26.44], [-0.42, 4.99, 25.74], [1.25, 6.01, 25.12], [-0.23, 5.1, 23.76], [1.43, 6.13, 23.13], [3.06, 7.11, 22.36], [1.45, 6.19, 21.12], [1.6, 4.12, 20.58], [0.06, 5.48, 19.92]], "relaxed_positions_A": [[-2.22, 6.68, 6.65], [-0.0, 13.36, 6.73], [-4.45, 6.68, 8.81], [-2.22, 4.45, 8.82], [-2.23, 6.68, 8.83], [-2.22, 6.68, 11.04], [0.0, 13.36, 11.08], [-4.45, 6.68, 13.26], [-2.23, 4.45, 13.26], [-2.23, 6.68, 13.26], [-2.23, 6.62, 15.52], [-0.06, 13.37, 15.46], [-4.57, 6.89, 17.74], [-2.61, 4.48, 17.88], [-2.39, 6.65, 17.7], [-2.22, 11.13, 6.65], [-4.45, 8.9, 6.73], [-4.45, 11.13, 8.81], [-2.22, 8.9, 8.82], [-2.23, 11.13, 8.83], [-2.22, 11.13, 11.04], [-4.45, 8.9, 11.08], [-4.45, 11.13, 13.26], [-2.23, 8.91, 13.26], [-2.23, 11.13, 13.26], [-2.23, 11.09, 15.51], [-4.46, 8.93, 15.45], [-4.38, 11.09, 17.77], [-2.03, 8.75, 17.71], [-2.19, 10.93, 17.74], [-6.68, 6.68, 6.65], [-4.45, 13.36, 6.73], [-4.45, 15.58, 8.81], [-2.22, 13.36, 8.82], [-2.23, 15.58, 8.83], [-6.68, 6.68, 11.04], [-4.45, 13.36, 11.08], [-4.45, 15.59, 13.26], [-2.23, 13.36, 13.26], [-6.68, 6.68, 13.26], [-6.67, 6.74, 15.5], [-4.38, 13.37, 15.45], [-4.37, 15.7, 17.64], [-2.22, 13.38, 17.82], [-6.7, 6.86, 17.76], [-6.68, 11.13, 6.65], [-4.45, 17.81, 6.73], [0.0, 2.22, 8.81], [-6.68, 8.9, 8.82], [-6.68, 11.13, 8.83], [-6.68, 11.13, 11.04], [-4.45, 17.81, 11.08], [0.0, 2.23, 13.26], [-6.68, 8.91, 13.26], [-6.68, 11.13, 13.26], [-6.69, 11.21, 15.43], [-0.02, 0.05, 15.46], [-0.1, 2.51, 17.89], [-6.8, 9.17, 17.7], [-6.68, 11.26, 17.45], [2.23, 6.68, 6.65], [-0.0, 4.45, 6.73], [0.0, 6.68, 8.81], [-6.68, 13.36, 8.82], [2.23, 6.68, 8.83], [2.23, 6.68, 11.04], [0.0, 4.45, 11.08], [0.0, 6.68, 13.26], [2.23, 4.45, 13.26], [2.23, 6.68, 13.26], [2.2, 6.64, 15.53], [-0.03, 4.46, 15.47], [0.04, 6.16, 18.01], [-6.29, 13.36, 17.8], [2.38, 6.68, 17.76], [-2.22, 2.23, 6.65], [-0.0, 8.9, 6.73], [0.0, 11.13, 8.81], [2.23, 8.9, 8.82], [2.23, 11.13, 8.83], [-2.22, 2.23, 11.04], [0.0, 8.9, 11.08], [0.0, 11.13, 13.26], [2.23, 8.91, 13.26], [-2.23, 2.23, 13.26], [-2.24, 2.25, 15.51], [0.0, 8.85, 15.45], [-0.07, 11.16, 17.71], [2.13, 8.86, 17.69], [2.07, 11.04, 17.68], [-1.06, 8.68, 29.18], [0.58, 9.68, 28.41], [-2.56, 7.74, 27.78], [0.82, 9.84, 26.42], [-2.34, 7.9, 25.73], [-0.66, 8.92, 25.1], [-2.07, 8.08, 23.72], [-0.41, 9.16, 23.06], [1.26, 10.16, 22.35], [-0.26, 9.49, 21.02], [-0.02, 7.55, 20.6], [-1.74, 8.44, 19.74], [0.43, 11.65, 29.18], [-2.39, 3.74, 28.41], [-1.08, 10.71, 27.78], [-2.15, 3.9, 26.42], [-0.85, 10.87, 25.73], [0.82, 11.89, 25.1], [-0.61, 11.08, 23.69], [1.1, 12.07, 23.1], [-1.7, 4.17, 22.55], [-3.13, 3.33, 21.08], [1.57, 10.41, 20.29], [-0.22, 11.31, 19.73], [-2.54, 5.72, 29.18], [-0.91, 6.71, 28.41], [-4.05, 4.78, 27.78], [-0.67, 6.87, 26.42], [-3.82, 4.93, 25.73], [-2.15, 5.95, 25.1], [-3.58, 5.1, 23.72], [-1.87, 6.13, 23.13], [-0.24, 7.15, 22.55], [-1.55, 6.23, 21.11], [-1.28, 4.24, 20.57], [-3.01, 5.14, 19.83], [-2.91, 11.65, 29.18], [-1.28, 12.65, 28.41], [-4.42, 10.71, 27.78], [-1.04, 12.81, 26.42], [-4.19, 10.87, 25.73], [-2.52, 11.89, 25.1], [-3.92, 11.01, 23.71], [-2.25, 12.08, 23.06], [-0.59, 13.08, 22.41], [-2.17, 12.26, 21.02], [-2.02, 10.46, 20.18], [-3.87, 11.15, 19.75], [-1.43, 14.62, 29.18], [-4.25, 6.71, 28.41], [-2.94, 13.68, 27.78], [-4.01, 6.87, 26.42], [-2.71, 13.84, 25.73], [-5.49, 5.95, 25.1], [-2.47, 14.01, 23.69], [-5.22, 6.12, 23.05], [-3.54, 7.14, 22.38], [-5.03, 6.21, 21.03], [-0.35, 13.24, 20.36], [-2.21, 13.95, 19.75], [-4.4, 8.68, 29.18], [-2.76, 9.68, 28.41], [-5.9, 7.74, 27.78], [-2.52, 9.84, 26.42], [-5.68, 7.9, 25.73], [-4.0, 8.92, 25.1], [-5.4, 8.04, 23.7], [-3.7, 9.09, 23.07], [-2.09, 10.17, 22.32], [-3.55, 9.1, 21.02], [-3.18, 7.11, 20.35], [-4.97, 7.94, 19.62], [-4.77, 14.62, 29.18], [-3.14, 15.62, 28.41], [-6.27, 13.68, 27.78], [-2.89, 15.78, 26.42], [-6.05, 13.84, 25.73], [-4.38, 14.86, 25.1], [-5.8, 13.97, 23.72], [-4.14, 15.0, 23.02], [-6.92, 7.06, 22.33], [-4.08, 15.04, 20.98], [-4.0, 13.12, 20.35], [-5.73, 13.97, 19.71], [-7.74, 8.68, 29.18], [-6.1, 9.68, 28.41], [-4.79, 16.65, 27.78], [-5.86, 9.84, 26.42], [-4.56, 16.81, 25.73], [-7.34, 8.92, 25.1], [-4.35, 16.92, 23.69], [-7.08, 8.99, 23.08], [-5.43, 10.03, 22.46], [-6.94, 8.86, 21.07], [-6.77, 7.02, 20.08], [-4.15, 16.82, 19.55], [-6.25, 11.65, 29.18], [-4.62, 12.65, 28.41], [-7.76, 10.71, 27.78], [-4.38, 12.81, 26.42], [-7.53, 10.87, 25.73], [-5.86, 11.89, 25.1], [-7.27, 10.94, 23.72], [-5.58, 12.01, 23.14], [-3.97, 13.03, 22.41], [-5.51, 11.94, 21.12], [-5.33, 9.91, 20.41], [-7.04, 10.98, 19.93], [2.28, 8.68, 29.18], [-0.54, 0.77, 28.41], [0.78, 7.74, 27.78], [-0.29, 0.94, 26.42], [1.0, 7.9, 25.73], [2.68, 8.92, 25.1], [1.21, 8.07, 23.72], [2.88, 9.04, 23.03], [0.12, 1.1, 22.46], [3.02, 9.05, 21.01], [2.98, 7.05, 20.16], [1.55, 8.44, 19.67], [-0.69, 2.75, 29.18], [0.95, 3.74, 28.41], [2.26, 10.71, 27.78], [1.19, 3.9, 26.42], [-1.96, 1.96, 25.73], [-0.29, 2.98, 25.1], [-1.73, 2.07, 23.72], [-0.03, 3.08, 23.16], [1.62, 4.11, 22.57], [0.18, 2.98, 21.19], [0.34, 0.92, 20.42], [-1.1, 2.29, 19.82], [0.8, 5.72, 29.18], [2.43, 6.71, 28.41], [-0.71, 4.78, 27.78], [2.67, 6.87, 26.42], [-0.48, 4.93, 25.73], [1.19, 5.95, 25.1], [-0.24, 5.06, 23.75], [1.44, 6.12, 23.12], [3.07, 7.08, 22.34], [1.49, 6.16, 21.11], [1.72, 4.07, 20.6], [0.16, 5.42, 19.96]], "largest_force_eV_per_A": 0.043}, "run_times": ["structure search with the learned potential PET-MAD and D3 (234 atoms): 619 s on 16 vCPUs (AMD EPYC).", "r²SCAN+rVV10 relaxation of a slab in our DFT code, 5 runs (90 to 234 atoms): 69 to 749 s each on 16 vCPUs (AMD EPYC).", "r²SCAN+rVV10 single point of a slab in our DFT code, 2 runs (234 atoms): 355 to 390 s each on 60 vCPUs (Intel Xeon).", "r²SCAN+rVV10 single point of a slab in our DFT code, 3 runs (90 to 144 atoms): 136 to 180 s each on 16 vCPUs (AMD EPYC)."]}